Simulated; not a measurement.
{"formula": "BaU2S5", "space_group": "P2_1/c", "property": "Bader charges", "method": {"name": "r²SCAN, with Bader's analysis of the density", "program": "our DFT code", "known_error": "In our tests on over 100 crystals, our DFT code's and VASP's mean charges of an element differed by 0.01 e in the median, and by about 0.3 e at most, in perchlorates, where our DFT code's match a calculation with all the electrons."}, "notes": ["Sites are numbered by element in the order of the structure's list, and are given only where an element's atoms differ by 0.05 e or more.", "A Bader charge is not an oxidation state: in a salt it's usually smaller, and in an alloy it also counts how the atoms share the space.", "Our own script averages the atoms' charges, and gives any maximum of the density on a bond between two like atoms of a non-metal or metalloid to those atoms.", "The values leave out spin–orbit coupling.", "The remaining notes are on the crystal's structure and ground state.", "A partly filled 5f shell has several states in r²SCAN, and a calculation can end in one that is up to 0.1 eV per atom above the lowest, with another gap and another ranking of the magnetic orders.", "The ground state's moments on uranium are the spins alone, without the orbital moments that spin–orbit coupling brings. The real moments on uranium, and their order, may be quite different, or they may vanish.", "r²SCAN puts the filled 5f levels of uranium too high and the empty ones too low, so the real gap may be much wider than r²SCAN's.", "r²SCAN can choose the wrong magnetic order, or give one to a crystal that really has none."], "caution": "The crystal's structure or ground state is in some doubt; see the notes after the results.", "values": {"mean_charges_e": {"Ba": 1.48, "U": 2.14, "S": -1.15}, "charges_of_unlike_sites_e": {"S1": -1.18, "S2": -1.19, "S3": -1.17, "S4": -1.15, "S5": -1.07}, "mean_basin_volumes_Å3": {"Ba": 25.0, "U": 19.2, "S": 25.7}}, "structure": {"cell": {"a": 8.502, "b": 7.601, "c": 11.88, "beta": 90.63}, "sites": [["Ba", "4e", 0.0089, 0.054, 0.3316], ["U", "4e", 0.2546, 0.5638, 0.4932], ["U", "4e", 0.4974, 0.5183, 0.1785], ["S", "4e", 0.0335, 0.1768, 0.0722], ["S", "4e", 0.2759, 0.6877, 0.7139], ["S", "4e", 0.283, 0.1589, 0.811], ["S", "4e", 0.2943, 0.5487, 0.9978], ["S", "4e", 0.4603, 0.1585, 0.1004]], "relaxed_in": "r²SCAN", "starting_structure": "a measured one from the Crystallography Open Database"}, "ground_state": {"method": "r²SCAN", "program": "our DFT code", "energy_above_hull_meV_per_atom": 0, "magnetic_order": "ferromagnetic"}, "notes_on_the_results": {"notes": ["The remaining notes are on the crystal's structure and ground state.", "The ground state's band edges weren't searched for again with spin–orbit coupling, so its gap with that may be too wide."]}, "run_times": {"this_property": ["Our DFT code, r²SCAN single point with Bader charges (32 atoms, 60 k-points, spin-polarised): 18 min on 16 vCPUs (AMD EPYC)."]}}